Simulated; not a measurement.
{"formula": "Au2GaGe", "space_group": "R3m", "property": "Bader charges", "method": {"name": "r²SCAN, with Bader's analysis of the density", "program": "our DFT code", "known_error": "In our tests on over 100 crystals, our DFT code's and VASP's mean charges of an element differed by 0.01 e in the median, and by about 0.3 e at most, in perchlorates, where our DFT code's match a calculation with all the electrons."}, "notes": ["A Bader charge is not an oxidation state: in a salt it's usually smaller, and in an alloy it also counts how the atoms share the space.", "Our own script averages the atoms' charges, and gives any maximum of the density on a bond between two like atoms of a non-metal or metalloid to those atoms.", "Electrons between the atoms, as in an electride, count as an atom's unless the density has a maximum there.", "The values leave out spin–orbit coupling."], "structure": {"cell": {"a": 3.791, "c": 18.573}, "sites": [["Au", "3a", 0, 0, 0], ["Au", "3a", 0, 0, 0.162], ["Ga", "3a", 0, 0, 0.4137], ["Ge", "3a", 0, 0, 0.583]], "relaxed_in": "r²SCAN", "starting_structure": "a calculated one from the Alexandria database"}, "values": {"mean_charges_e": {"Au": -0.58, "Ga": 0.7, "Ge": 0.46}, "mean_basin_volumes_Å3": {"Au": 23.2, "Ga": 14.3, "Ge": 16.4}}, "ground_state": {"method": "r²SCAN", "program": "our DFT code", "energy_above_hull_meV_per_atom": 147, "magnetic_order": "none"}, "run_times": {"this_property": ["Our DFT code, r²SCAN single point with Bader charges (4 atoms, 2,916 k-points): 52 s on 4 vCPUs (Intel Xeon)."]}}